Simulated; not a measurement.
{"formula": "CaLa3Cu4", "space_group": "P4/mmm", "property": "orbital make-up of the electronic states", "method": {"name": "r²SCAN, with Löwdin's projections of the states", "program": "our DFT code", "known_error": "In our tests on 61 crystals, our DFT code and VASP agreed within 0.05 eV on a centre and 1 point on a share nine times in ten, but another choice of orbitals often changes a share by 10 to 60% of itself, and typically moves a centre by 0.1 eV, or by 0.3 for an early metal's d and 0.7 for a metal's p."}, "notes": ["Our DFT code projects the states on free atoms' orbitals, made orthogonal by Löwdin's method, and our own script averages over energy, so counts and shares are approximate.", "A shell's centre is the mean energy of the middle 80% of its filled states, over all its element's atoms, and its marks are the means around their 10% and 90% points. Its count includes its share of the bonds, so a formally empty shell has one too.", "Energies are from the Fermi level, and states are counted down to −12 eV, or −17 for La 5d. A shell may have gaps between its marks, so its centre is a mean and needn't be a level. Weight in a distant band can pull a mark far out, and the centre too.", "Densities of states are of both spins, and are converged to about 5%, except beside narrow peaks and in dips. Those at the Fermi level are averaged over about 0.1 eV, so beside a steep edge they take in its tail.", "The rest of the states lies in shells that aren't named, such as most elements' outer s, or in no orbital, as between the atoms. Most metals' empty p shells aren't projected on, so their neighbours' counts and shares take in part of that weight.", "The empty d shell of Ca is projected on for the shares, and not for the counts.", "The d shells of Ca and La are wide enough to take in part of the neighbours' states, so their weight in the filled states and at the Fermi level can be too high.", "The f shell of La is empty in the free atom, so its count is mixed in from other states, and its weight in the filled states and at the Fermi level depends much on the projection."], "values": {"filled_shells": {"La 5d": {"electrons_per_atom": 2.5, "centre_eV": -1.87, "lower_mark_eV": -3.8, "upper_mark_eV": -0.2}, "La 4f": {"electrons_per_atom": 0.2, "centre_eV": -1.5, "lower_mark_eV": -3.2, "upper_mark_eV": -0.1}, "Cu 3d": {"electrons_per_atom": 9.7, "centre_eV": -2.99, "lower_mark_eV": -3.3, "upper_mark_eV": -2.6}}, "states_at_the_fermi_level_per_eV_per_atom": 0.79, "mean_states_per_eV_per_atom_in_ranges_from_the_fermi_level": {"−1.5 to 0 eV": 0.56, "−0.3 to 0 eV": 0.82, "0 to 0.3 eV": 0.74, "0 to 1.5 eV": 0.84}, "shares_at_the_fermi_level_percent": {"La 5d": 50, "Ca 3d": 8, "Cu 3d": 7, "La 4f": 7, "the rest": 28}, "states_at_the_fermi_level_per_eV_per_atom_of_its_element": {"Ca 3d": 0.53, "La 5d": 1.05, "La 4f": 0.14, "Cu 3d": 0.11}}, "structure": {"cell": {"a": 5.126, "c": 7.221}, "sites": [["Ca", "1a", 0, 0, 0], ["La", "1b", 0, 0, 0.5], ["La", "1c", 0.5, 0.5, 0], ["La", "1d", 0.5, 0.5, 0.5], ["Cu", "4i", 0, 0.5, 0.2534]], "relaxed_in": "r²SCAN", "starting_structure": "a calculated one from the Alexandria database"}, "ground_state": {"method": "r²SCAN", "program": "our DFT code", "energy_above_hull_meV_per_atom": 56, "magnetic_order": "none"}, "notes_on_the_results": {"notes": ["Within 1.5 eV of the Fermi level the density of states, per eV and atom and averaged over about 0.1 eV, is highest (1.15) at +0.75 eV. It stays above half of that from −0.93 to +1.33 eV. Within 1.5 eV of the Fermi level it is lowest (0.15) at the lower end of that range."]}, "run_times": {"this_property": ["Our DFT code, r²SCAN single point with density of states, 2 runs (8 atoms, 245 k-points, 1,521-point k-mesh for the density of states): 21 to 22 s each on 16 vCPUs (Intel Xeon).", "Of these, the runs added for the analysis of the shells (methods run: r²SCAN) used 5.9 vCPU-minutes.", "Of these, the runs added for the analysis of the Fermi level (methods run: r²SCAN) used 5.6 vCPU-minutes.", "A calculation may also rest on runs that weren't added for it."]}}